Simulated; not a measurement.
{"formula": "K2AcIrO6", "space_group": "C2/m", "property": "band gap", "method": {"name": "HSE06, without phonons or spin–orbit coupling", "program": "dft", "known_error": "In our one test on a magnet of a 4d or 5d metal HSE06's gap was about 2 eV wider than the measured one, and in 44 magnetic insulators of 3d metals it missed by 0.7 eV on average."}, "notes": ["Whether the gap is direct is judged in the zone of the magnetic cell, which is twice as large as the crystal's primitive cell and folds its bands.", "HSE06 with spin–orbit coupling isn't set up here for magnets.", "Spin–orbit coupling, which is left out, may change this gap.", "An atomic sphere holds only a third to three quarters of a 4d or 5d ion's spin.", "The remaining notes are on the crystal's structure and ground state.", "Without a U, r²SCAN can turn an insulating oxide or halide with moments into a metal.", "The magnetic orders were compared without spin–orbit coupling, which is strong on Ir, and can change which is lowest.", "r²SCAN can give a metal moments that are too large, or that the real one lacks, and can choose the wrong order."], "caution": "Some of these results are doubtful; see the notes after them.", "structure": {"cell": {"a": 10.566, "b": 6.1, "c": 6.135, "beta": 125.25}, "sites": [["K", "4i", 0.2484, 0, 0.7464], ["Ac", "2a", 0, 0, 0], ["Ir", "2d", 0, 0.5, 0.5], ["O", "4i", 0.2825, 0, 0.2466], ["O", "8j", 0.0187, 0.2808, 0.3018]], "relaxed_in": "r²SCAN", "starting_structure": "a calculated one from the Alexandria database"}, "values": {"band_gap_eV": 0.86, "gap_type": "indirect", "least_direct_gap_eV": 0.97, "band_gap_with_spin_orbit_eV": null, "sizes_of_the_largest_moments_within_atomic_spheres_μB": {"Ir": 0.79, "O": 0.21}}, "ground_state": {"method": "r²SCAN", "program": "dft", "energy_above_hull_meV_per_atom": 54, "band_gap_eV": 0.0, "band_gap_with_spin_orbit_eV": 0.0, "magnetic_order": "antiferromagnetic"}, "notes_on_the_results": {"notes": ["HSE06 can hold up moments and open a false gap in a compound of a 4d or 5d metal that is really a metal, as many ruthenates and molybdates are.", "The structure was relaxed as a metal's, since r²SCAN leaves it no gap."]}, "run_times": {"this_property": ["HSE06 single point with band energies, 4 runs (20 atoms, 24 k-points, spin-polarised): from 49 s (bands at 10 k-points) to 82 s (bands at 8 k-points) on 32 vCPUs (Intel Xeon), summing to 4.7 min.", "PBEsol+U single point, 6 runs (20 atoms, 15 k-points, spin-polarised): 16 to 28 s each on 4 vCPUs (Intel Xeon), summing to 2.2 min.", "PBEsol+U search for the lowest filling of the orbitals (20 atoms, 15 k-points, spin-polarised, light settings): 2.2 min on 4 vCPUs (Intel Xeon).", "Together these used 2.8 vCPU-hours."]}}